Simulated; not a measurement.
{"formula": "Eu6IO12", "space_group": "R-3", "property": "relaxed structure and formation energy", "method": {"name": "r²SCAN", "program": "our DFT code", "known_error": "On oxides and halides in our tests, it missed measured formation enthalpies by 0.07 eV per atom and volumes by 1% on average. Its competing phases and elements may have used any of our builds. Put on one zero, their energies agreed within 0.13 meV per atom in nine of ten, but about one magnetic run in fifty ended in another state."}, "notes": ["A learned potential took the relaxation's first steps, and DFT finished it. No distortion of lower symmetry was looked for, except any that an order of spins or orbitals brings, so the crystal may be unstable against one.", "The values with spin–orbit coupling rest on a further run, with no atom moved and the spins started along c. All the others leave it out. In our tests on six compounds, our DFT code and VASP differed by 0.01 eV per atom on average in the coupling's effect on the formation energy.", "The hull is built from a list of measured and predicted phases of these elements, in the same method. Most of those were relaxed by a learned potential and then loosely by DFT, which in a few left the potential's cell as it was.", "The states at the Fermi level are averaged over about 0.1 eV.", "A label such as O1 counts that element's sites, in the structure's order.", "Our list of phases has no other structure of this formula, so none was compared.", "r²SCAN can make the volume of a compound of divalent Eu 5% too small. It also binds trivalent Eu too weakly, by about 0.6 eV for each Eu atom beyond its usual error, in our test against measurement.", "r²SCAN can choose the wrong magnetic order in a metal."], "caution": "Some of these results are doubtful; see the notes after them.", "structure": {"cell": {"a": 10.005, "c": 9.668}, "sites": [["Eu", "18f", 0.0423, 0.2517, 0.6455], ["I", "3a", 0, 0, 0], ["O", "18f", 0.0322, 0.227, 0.4029], ["O", "18f", 0.0435, 0.1765, 0.8921]], "relaxed_in": "r²SCAN", "before_relaxation": {"source": "a guess, made by putting other elements into another crystal's structure, and relaxing or resizing it with learned potentials", "space_group": "R-3", "cell": {"a": 10.008, "c": 9.636}, "sites": [["Eu", "18f", 0.0421, 0.2514, 0.6459], ["I", "3a", 0, 0, 0], ["O", "18f", 0.0322, 0.2268, 0.4022], ["O", "18f", 0.0416, 0.1755, 0.8921]]}}, "values": {"formation_energy_eV_per_atom": -2.661, "energy_above_hull_meV_per_atom": 0, "cohesive_energy_eV_per_atom": 5.21, "band_gap_eV": 0.0, "states_at_fermi_level_per_eV_per_atom": 0.56, "unenhanced_sommerfeld_coefficient_mJ_per_K2_per_mol_of_atoms": 1.33, "density_g_per_cm3": 7.32, "volume_Å3_per_atom": 14.7, "magnetic_order": "ferromagnetic", "kind_of_order_is_decided_in_this_method": true, "net_moment_μB_per_formula_unit": 37.0, "formation_energy_with_spin_orbit_eV_per_atom": -2.675, "band_gap_with_spin_orbit_eV": 0.0, "states_at_fermi_level_with_spin_orbit_per_eV_per_atom": 0.58, "dimensions_of_bonding": 3, "is_polar": false, "nearest_neighbours_Å": {"I–O": 1.9, "Eu–O": 2.24}, "neighbours": {"Eu": "7 O at 2.24 to 2.73 Å", "I": "6 O at 1.90 Å [IO₆ octahedron]", "O1": "4 Eu at 2.24 to 2.36 Å", "O2": "1 I at 1.90 Å and 3 Eu (1 at 2.50, 1 at 2.60 and 1 at 2.73 Å)"}, "shortest_distances_of_other_pairs_Å": {"Eu–Eu": 3.66}, "lowest_mixture_of_other_formulas": [{"formula": "Eu2O3", "space_group": "Ia-3", "share_of_atoms": 0.526, "formation_energy_eV_per_atom": -3.137}, {"formula": "Eu2IO6", "space_group": "P2_12_12_1", "share_of_atoms": 0.474, "formation_energy_eV_per_atom": -2.028, "structure_is_by_analogy": true}], "energy_above_that_mixture_meV_per_atom": -49}, "notes_on_the_results": {"notes": ["Through its 7 O, Eu shares edges with 8 Eu and 1 I, and corners with 2 Eu and 1 I. Through its 6 O, I shares edges with 6 Eu, and corners with 6 Eu.", "The formation energy is relative to distorted bcc Eu (antiferromagnetic in r²SCAN), solid I₂ and O₂ molecules.", "The relaxed crystal is itself among the listed phases, one built by analogy with a form of Dy₆IO₁₂.", "Its Eu has a moment of about 6 μB, which marks it as trivalent, or nearly so. The real trivalent ion has no moment in its ground state, since its orbital moment, which is left out here, cancels its spin. r²SCAN also puts its one empty majority-spin 4f level at or just above the Fermi level, which closes any real gap or makes it far too narrow.", "It has no gap, as the valence and conduction bands overlap, by at least 0.07 eV. r²SCAN puts europium's filled 4f states too high, which often closes a gap, and then makes its magnetic order unreliable. In that functional the crystal's electrons nearly fill whole bands, so the real one may well be a semiconductor."]}, "run_times": {"relaxation_and_ground_state": ["The learned potential PET-OMat, first guess at the structure, which DFT may not use (19 atoms): 8 s on 4 vCPUs (Intel Xeon).", "Our DFT code, r²SCAN single point (19 atoms, 54 k-points, spin-polarised): 14 s on 4 vCPUs (AMD EPYC).", "Our DFT code, r²SCAN single point, 17 runs (spin-polarised): from 5 s (19 atoms, 80 k-points, light settings) to 5.3 min (76 atoms, 128 k-points) on 16 vCPUs, summing to 11 min.", "Our DFT code, r²SCAN relaxation, 2 runs (spin-polarised): 28 s (19 atoms, 160 k-points, 5 steps) and 12 min (76 atoms, 128 k-points, 4 steps) on 16 vCPUs (Intel Xeon).", "Our DFT code, r²SCAN single point with band energies, 4 runs (19 atoms, 8×8×8 k-mesh, spin-polarised): from 27 s (bands at 15 k-points) to 77 s (bands at 33 k-points) on 16 vCPUs, summing to 3.1 min.", "Our DFT code, r²SCAN single point with density of states (19 atoms, 81 k-points, 648-point k-mesh for the density of states, spin-polarised): 32 s on 16 vCPUs (Intel Xeon).", "Our DFT code, r²SCAN+SOC single point with density of states (19 atoms, 81 k-points, 648-point k-mesh for the density of states): 50 s on 16 vCPUs (AMD EPYC).", "Together these used 7.4 vCPU-hours."]}}